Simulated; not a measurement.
{"formula": "TiTaFe2", "space_group": "Fm-3m", "property": "orbital make-up of the electronic states", "method": {"name": "r²SCAN, with Löwdin's projections of the states", "program": "our DFT code", "known_error": "In our tests on 61 crystals, our DFT code and VASP agreed within 0.05 eV on a centre and 1 point on a share nine times in ten, but another choice of orbitals often changes a share by 10 to 60% of itself, and typically moves a centre by 0.1 eV, or by 0.3 for an early metal's d and 0.7 for a metal's p."}, "notes": ["Our DFT code projects the states on free atoms' orbitals, made orthogonal by Löwdin's method, and our own script averages over energy, so counts and shares are approximate.", "A shell's centre is the mean energy of the middle 80% of its filled states, over all its element's atoms, and its marks are the means around their 10% and 90% points. Its count includes its share of the bonds, so a formally empty shell has one too.", "Energies are from the Fermi level, and states are counted down to −12 eV, or −17 for Ti 3d and Ta 5d. A shell may have gaps between its marks, so its centre is a mean and needn't be a level. Weight in a distant band can pull a mark far out, and the centre too.", "Densities of states are of both spins, and are converged to about 5%, except beside narrow peaks and in dips. Those at the Fermi level are averaged over about 0.1 eV, so beside a steep edge they take in its tail.", "The rest of the states lies in shells that aren't named, such as most elements' outer s, or in no orbital, as between the atoms. Most metals' empty p shells aren't projected on, so their neighbours' counts and shares take in part of that weight.", "These states are calculated without spin–orbit coupling, which would split Ta 5d.", "The remaining notes are on the crystal's structure and ground state.", "r²SCAN puts the magnetic metals Cr, Fe and Co too low in energy beside many of their compounds, so one that has been made can seem unstable, most of all where that element is among its competing phases.", "r²SCAN can give a metal moments that are too large, or that the real one lacks, and can choose the wrong order."], "structure": {"cell": {"a": 6.036}, "sites": [["Ti", "4a", 0, 0, 0], ["Ta", "4b", 0.5, 0.5, 0.5], ["Fe", "8c", 0.25, 0.25, 0.25]], "relaxed_in": "r²SCAN", "starting_structure": "a calculated one from the Materials Project"}, "values": {"filled_shells": {"Ti 3d": {"electrons_per_atom": 2.9, "centre_eV": -2.22, "lower_mark_eV": -4.2, "upper_mark_eV": -0.7}, "Ta 5d": {"electrons_per_atom": 4.1, "centre_eV": -2.76, "lower_mark_eV": -4.3, "upper_mark_eV": -1.0}, "Fe 3d": {"electrons_per_atom": 6.9, "centre_eV": -2.04, "lower_mark_eV": -3.6, "upper_mark_eV": -0.7}}, "states_at_the_fermi_level_per_eV_per_atom": 0.51, "mean_states_per_eV_per_atom_in_ranges_from_the_fermi_level": {"−1.5 to 0 eV": 1.11, "−0.3 to 0 eV": 0.73, "0 to 0.3 eV": 0.52, "0 to 1.5 eV": 0.8}, "shares_at_the_fermi_level_percent": {"Fe 3d": 42, "Ta 5d": 23, "Ti 3d": 16, "the rest": 19}, "states_at_the_fermi_level_per_eV_per_atom_of_its_element": {"Ti 3d": 0.32, "Ta 5d": 0.47, "Fe 3d": 0.43}}, "ground_state": {"method": "r²SCAN", "program": "our DFT code", "energy_above_hull_meV_per_atom": 29, "magnetic_order": "ferrimagnetic"}, "notes_on_the_results": {"notes": ["Within 1.5 eV of the Fermi level the density of states, per eV and atom and averaged over about 0.1 eV, is highest (1.76) at −1.40 eV. Within 1.5 eV of the Fermi level it is lowest (0.51) at the Fermi level."]}, "run_times": {"this_property": ["Our DFT code, r²SCAN single point with density of states (4 atoms, 10×10×10 k-mesh, 19×19×19 k-mesh for the density of states, spin-polarised): 28 s on 4 vCPUs (AMD EPYC)."]}}